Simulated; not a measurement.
{"formula": "CoAl2O4", "space_group": "Fd-3m", "property": "surface energy and band edges", "of": {"face": "(3 1 1)", "terminations": ["3 O, with O at 0.26 Å beneath it as cut", "Al, with 3 O at 0.53 Å beneath it as cut"]}, "method": {"name": "r²SCAN+U (U = 2.3 eV on Co) on a slab", "program": "dft"}, "notes": ["The cut breaks 16.5 Al–O (1.92 Å) and 3.7 Co–O (1.96 Å) bonds per nm², for the two new faces together.", "The slab's two sides differ, so its energy and stress are their means, and any pair of numbers is in the order of the terminations.", "With a U, the d or f electrons at a face may have several states, and no other was sought.", "The slab is bare and stoichiometric. A learned potential (PET-OMat) chose its cut.", "The remaining notes are on the crystal's structure and ground state.", "In our tests on oxides, the gap in r²SCAN with a U missed measured ones by 0.5 eV on average, and was about as often too wide as too narrow.", "r²SCAN+U can choose the wrong magnetic order, or give one to a crystal that really has none."], "caution": "Some of these results are doubtful; see the notes after them.", "values": {"mean_surface_energy_J_per_m2": null, "ionisation_energy_eV": null, "electron_affinity_eV": null}, "structure": {"origin_choice": 2, "cell": {"a": 8.107}, "sites": [["Co", "8a", 0.125, 0.125, 0.125], ["Al", "16d", 0.5, 0.5, 0.5], ["O", "32e", 0.2647, 0.2647, 0.2647]], "relaxed_in": "r²SCAN+U (U = 2.3 eV on Co)", "starting_structure": "a calculated one from the Materials Project", "slab": {"atoms": 112, "thickness_A": 19.6, "surface_cell": {"a": 5.73, "b": 9.93, "gamma": 106.8}}}, "ground_state": {"method": "r²SCAN+U", "program": "dft", "energy_above_hull_meV_per_atom": 0, "magnetic_order": "antiferromagnetic"}, "notes_on_the_results": {"notes": ["As cut, the slab has an electric field inside, from a polar cut or from charge that passes between its sides, and it wasn't relaxed. Another termination of this face needn't have one. Such a field tilts a slab's levels, and makes its energy depend on its thickness. So its figures are unreliable, and none is given as a value."], "on_the_method": {"known_error": "None applies, since it gives no value."}}, "run_times": {"this_property": ["The learned potential PET-OMat, first guess at the structure, which DFT may not use (14 atoms): 8 s on 4 vCPUs (Intel Xeon).", "The learned potential PET-OMat, screening and relaxations of candidate slabs, 5 runs: from 76 s (at most 96 atoms, 1 face) to 7.2 min (at most 200 atoms, 1 face) on 16 vCPUs, summing to 18 min.", "r²SCAN+U relaxation in a fixed cell, 8 runs (spin-polarised): from 18 s (14 atoms, 108 k-points, 5 steps) to 13 min (84 atoms, 6 k-points, cell with vacuum, 9 steps) on 16 vCPUs, summing to 25 min.", "r²SCAN+U single point, 6 runs (spin-polarised): from 20 s (14 atoms, 96 k-points) to 69 s (28 atoms, 72 k-points) on 4 vCPUs (AMD EPYC), summing to 3.5 min.", "r²SCAN+U single point, 17 runs (spin-polarised): from 32 s (84 atoms, 4 k-points, cell with vacuum) to 14 min (84 atoms, 70 k-points, cell with vacuum) on 16 vCPUs (AMD EPYC), summing to 63 min.", "r²SCAN+U single point, 2 runs (112 atoms, 60 k-points, spin-polarised, cell with vacuum): 14 to 16 min each on 32 vCPUs (AMD EPYC).", "r²SCAN+U single point with band energies, 2 runs (spin-polarised, cell with vacuum): 3.5 min (84 atoms, 12 k-points, bands at 29 k-points) and 8.3 min (140 atoms, 9 k-points, bands at 20 k-points) on 16 vCPUs (AMD EPYC).", "r²SCAN+U single point with band energies (14 atoms, 4×4×4 k-mesh, bands at 1 k-point, spin-polarised): 8 s on 4 vCPUs (AMD EPYC).", "HSE06 single point with band energies (14 atoms, 4×4×4 k-mesh, bands at 1 k-point, spin-polarised): 24 s on 16 vCPUs (AMD EPYC).", "HSE06 single point, unfinished (84 atoms, 4 k-points, spin-polarised, cell with vacuum): 13 h on 16 vCPUs (AMD EPYC).", "HSE06 single point (56 atoms, 6 k-points, spin-polarised, cell with vacuum): 3.0 h on 16 vCPUs (Intel Xeon).", "Together these used 295 vCPU-hours.", "These runs were for 7 cuts of its faces together."]}}